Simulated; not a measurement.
{"formula": "Cu3Zn2Ga8", "space_group": "P2/m", "property": "electric field gradients and quadrupole couplings", "method": {"name": "r²SCAN", "program": "dft", "known_error": "In our tests on 74 crystals, 83 quadrupole couplings of various elements lay typically 10% from the measured ones, and within 25% four times in five, though small ones can be far off."}, "caution": "Some of these results are doubtful; see the notes after them.", "values": {"sites": null}, "structure": {"cell": {"a": 7.567, "b": 3.918, "c": 7.943, "beta": 117.7}, "sites": [["Cu", "1a", 0, 0, 0], ["Cu", "2n", 0.0357, 0.5, 0.7944], ["Zn", "2m", 0.4698, 0, 0.6967], ["Ga", "2m", 0.2083, 0, 0.3532], ["Ga", "2m", 0.2901, 0, 0.9024], ["Ga", "2n", 0.2003, 0.5, 0.5851], ["Ga", "2n", 0.2793, 0.5, 0.1484]], "relaxed_in": "r²SCAN", "starting_structure": "a calculated one from the Alexandria database"}, "ground_state": {"method": "r²SCAN", "program": "dft", "energy_above_hull_meV_per_atom": 83, "magnetic_order": "none"}, "notes_on_the_results": {"notes": ["The gradients are for atoms at rest. Vzz is the tensor's principal value of largest size, in 10²¹ V/m², and η its asymmetry. C_Q is the size of eQVzz/h, for ⁶³Cu, which has spin 3/2 and Q = −220 mb (Stone, IAEA, INDC(NDS)-0833, 2021). A site's number counts its element's sites in the structure's order. None is given as a value, since a gradient at Cu didn't settle.", "At Cu1, Vzz = +2.12 at 59° to its shortest bond (to Ga) and η = 0.18, so ⁶³Cu has C_Q = 11.3 MHz and its NQR line at 5.67 MHz. A coarser mesh of k-points changes it by 7%.", "The gradient at Cu2 didn't settle, since its Vzz of about −0.19 changes by 0.09 on a coarser mesh of k-points.", "By Löwdin's projections, Cu1's d orbitals hold 9.73 electrons, and dxy + dx²−y² − (dxz + dyz)/2 − dz² is −0.01, with z along the axis of Vzz. These counts move charge from anions to cations, so they compare only between sites with like neighbours, and to about 0.03 electron. A positive imbalance makes Vzz more positive, but uneven p orbitals, which aren't counted, often outweigh it.", "Vzz at other sites: Zn −1.43, Ga1 −4.55 (with η = 0.87, so of unsure sign), Ga2 −4.18, Ga3 −2.78, Ga4 +2.13.", "At another element's site that isn't called unsure, a coarser mesh of k-points may change the gradient by up to a quarter, or by 0.04 × 10²¹ V/m² where it is small."]}, "run_times": {"this_property": ["r²SCAN single point with electric field gradients, 2 runs (13 atoms): 12 s (420 k-points) and 30 s (896 k-points) on 16 vCPUs.", "r²SCAN single point (13 atoms, 420 k-points): 56 s on 16 vCPUs (Intel Xeon).", "Together these used 26 vCPU-minutes."]}}